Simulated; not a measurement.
{"material": "amorphous Fe₃₉Co₃₁B₂₀Al₁₀", "nominal_atomic_percent": {"Al": 10.0, "B": 20.0, "Co": 31.0, "Fe": 39.0}, "how_its_cells_were_made": "The learned potential PET-OMat-S 1.0 cooled 4 melts of about 100 atoms (starting temperature 2600 to 3000 K) at 72 to 81 K/ps, with its pressure corrected to DFT's, to 45% of their starting temperature, and then to 300 K in a few ps. VASP, in r²SCAN at one k-point, with collinear spin from a ferromagnetic start, then relaxed each glass's atoms and volume at 0 K. So fast a quench leaves more disorder than a real glass has, and the composition may really crystallise or unmix.", "cell": "Number 4 of 4. One cell's values scatter about the glass's.", "atoms_in_the_cell": {"Al": 10, "B": 20, "Co": 32, "Fe": 40}, "structure": {"method": "A learned potential's quench, relaxed in r²SCAN by VASP.", "cubic_cell_side_angstrom": 10.2, "positions_angstrom": {"Al": [[9.44, 7.65, 1.73], [10.02, 9.88, 3.58], [1.59, 8.77, 0.22], [4.11, 8.66, 9.6], [4.87, 2.52, 7.21], [4.87, 6.11, 3.25], [5.64, 8.49, 5.91], [2.13, 2.5, 3.44], [0.01, 5.54, 10.01], [3.2, 4.51, 5.04]], "B": [[8.43, 6.55, 3.57], [1.78, 4.87, 8.19], [6.78, 2.95, 4.51], [1.69, 2.23, 10.04], [10.14, 1.89, 0.17], [0.8, 5.79, 5.52], [7.12, 9.78, 0.08], [8.15, 3.41, 1.94], [7.6, 4.28, 5.3], [0.78, 2.08, 7.05], [1.39, 8.59, 4.64], [8.78, 4.46, 8.61], [10.14, 9.3, 7.57], [4.7, 0.82, 8.92], [4.16, 10.18, 4.9], [5.15, 2.53, 1.62], [8.47, 6.36, 8.71], [6.19, 8.08, 3.49], [5.75, 6.73, 0.61], [5.49, 5.77, 7.06]], "Co": [[5.45, 1.59, 5.16], [0.09, 7.21, 3.9], [9.42, 1.72, 2.26], [10.13, 5.73, 7.54], [9.07, 5.61, 5.15], [3.04, 8.55, 5.74], [9.0, 3.56, 0.23], [6.63, 3.15, 0.49], [7.09, 6.88, 2.23], [9.58, 9.82, 0.66], [4.16, 8.5, 3.6], [7.26, 2.62, 6.54], [8.47, 9.9, 8.68], [2.95, 0.63, 9.76], [2.28, 0.1, 4.02], [4.22, 7.41, 7.64], [3.75, 4.69, 7.54], [6.07, 9.97, 3.9], [2.04, 8.78, 8.02], [2.59, 2.33, 8.06], [4.23, 1.12, 3.08], [6.99, 0.11, 6.49], [8.79, 2.23, 8.5], [6.1, 9.28, 8.48], [4.39, 6.51, 5.53], [0.58, 3.41, 8.76], [4.57, 5.74, 9.47], [1.49, 3.91, 6.47], [2.44, 6.68, 4.04], [2.57, 4.44, 10.14], [5.61, 4.28, 5.65], [9.25, 5.24, 2.24]], "Fe": [[6.61, 1.45, 8.65], [7.74, 7.87, 10.15], [9.39, 3.55, 6.49], [7.39, 5.38, 0.27], [9.24, 0.77, 6.64], [1.32, 6.25, 1.7], [8.05, 1.03, 4.5], [8.89, 3.29, 3.95], [0.79, 3.51, 1.53], [3.57, 7.0, 1.28], [1.32, 0.78, 1.56], [3.49, 9.71, 1.59], [2.25, 6.43, 6.75], [0.64, 0.64, 8.81], [3.0, 1.8, 5.7], [2.26, 6.65, 9.19], [6.79, 1.93, 2.7], [4.02, 10.2, 7.19], [7.61, 5.39, 7.05], [5.69, 8.65, 1.43], [6.32, 4.12, 8.48], [1.72, 8.46, 2.6], [2.88, 4.69, 2.49], [4.46, 2.87, 9.61], [10.0, 7.88, 8.99], [5.44, 0.73, 0.64], [4.81, 3.37, 3.48], [6.36, 6.89, 8.56], [3.2, 2.44, 1.31], [6.99, 4.62, 3.17], [7.73, 9.65, 2.25], [8.03, 1.35, 0.46], [8.08, 8.45, 4.64], [0.81, 4.62, 3.88], [6.73, 6.4, 4.94], [8.21, 8.02, 7.18], [4.97, 4.67, 1.27], [1.34, 0.08, 6.3], [0.33, 7.82, 6.21], [0.33, 1.92, 4.95]]}}, "density": {"method": "The volume that VASP's r²SCAN gave after the learned potential's quench.", "known_error": "Against 31 measured amorphous metals it was 3% high on average, and its root-mean-square error in a change was 9%.", "g_per_cm3": 7.21}}